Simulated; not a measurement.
{"series": "Crystals of M(tmeda)(C4H14NSi2)2 (tmeda is CN(C)CCN(C)C; C4H14NSi2 is C[SiH](C)[N-][SiH](C)C)", "what_changes": "the metal M, or the crystal's form", "about": "These values are gathered from the members' own records, and the series may have further members that aren't given here. A pair of members is compared in the methods that have both. The methods disagree on it if two put it in opposite orders, each by more than any stated margin, and it's otherwise too close to tell if one is within that margin. Signs are counted likewise. A percentage is null where the mean size is within the margin. Agreement between methods doesn't show that they're right.", "quantities": [{"quantity": "the static energy of sublimation, in kJ/mol", "methods_and_checks": ["Plane-wave PAW DFT in VASP 6.6.1, at 520 eV, without spin–orbit coupling. rev-vdW-DF2 relaxed the crystal, with its cell and in its starting symmetry unless a mode at Γ proved clearly unstable, and the free molecule. r²SCAN-D4, r²SCAN+rVV10 and, in all but the dearest crystals, PBE0-D4 are single points on those structures. The compound is taken to stay this crystal and to evaporate whole: melting, other crystal forms, the loss of a ligand and decomposition weren't calculated, so a value doesn't show that it can be sublimed. In a check against measurements, rev-vdW-DF2 met our marks for enthalpies and temperatures, but missed our mark for changes between like compounds. They're mostly halides, carbonyls, cyclopentadienyls and β-diketonates, with no amide or alkoxide. Some vibrations, single points and gases' shapes were redone after its first scores. On 69 measured crystals the enthalpy's mean error was 13% in rev-vdW-DF2, 13% in r²SCAN-D4, 19% in r²SCAN+rVV10 and 11% in PBE0-D4, with biases of +8%, +3%, +17% and +3%. Part of that is the measurements', as two of one compound differ by 13% on average, in the 39 that have several. In rev-vdW-DF2 the change between 92 like pairs was off by 14 kJ/mol (81% of its mean size), with the right sign in 40 of the 53 changes of 10 kJ/mol or more. On 29, the kelvins at which a measured pressure is reached were off by 8%, 12%, 8% and 12%, in that order of methods, and the pressures by a mean 1.0, 1.6, 1.0 and 1.7 powers of ten. For the 16 metal-organics, hypothetical packings included, log10 of the calculated pressure over the measured one averaged +1.2, +1.9, +0.1 and +2.4, and 9 M(acac)3's entropies of sublimation were 12 to 20% too high, which r²SCAN+rVV10's high enthalpies offset. Hypothetical packings were off by 24% in 25 enthalpies and 15% in 6 temperatures, in rev-vdW-DF2. The worst temperature, ZrBr4's, was off by -44%."], "members": [{"member": "Mn(tmeda)(C4H14NSi2)2 in P2_1/c, COD 4338222", "rev-vdW-DF2": 146.9, "r²SCAN-D4": 130.2, "r²SCAN+rVV10": 146.3, "PBE0-D4": 126.2}, {"member": "Co(tmeda)(C4H14NSi2)2 in P2_1/c, COD 4338221", "rev-vdW-DF2": 141.2, "r²SCAN-D4": 125.0, "r²SCAN+rVV10": 141.1, "PBE0-D4": 123.0}], "agreement": {"margin": 2.0, "all methods": {"on_each_member's_sign": {"agree": 2, "disagree": 0}, "on_each_pair's_order": {"agree": 1, "disagree": 0}}, "r²SCAN-D4 against rev-vdW-DF2": {"on_each_member's_sign": {"agree": 2, "disagree": 0}, "on_each_pair's_order": {"agree": 1, "disagree": 0}, "mean_difference": -16.5, "mean_absolute_difference_as_percent_of_the_mean_size": 11.4, "mean_absolute_difference_in_changes_between_members_as_percent_of_their_mean_size": 8.8}, "r²SCAN+rVV10 against rev-vdW-DF2": {"on_each_member's_sign": {"agree": 2, "disagree": 0}, "on_each_pair's_order": {"agree": 1, "disagree": 0}, "mean_difference": -0.35, "mean_absolute_difference_as_percent_of_the_mean_size": 0.2, "mean_absolute_difference_in_changes_between_members_as_percent_of_their_mean_size": 8.8}, "PBE0-D4 against rev-vdW-DF2": {"on_each_member's_sign": {"agree": 2, "disagree": 0}, "on_each_pair's_order": {"agree": 1, "disagree": 0}, "mean_difference": -19.4, "mean_absolute_difference_as_percent_of_the_mean_size": 13.5, "mean_absolute_difference_in_changes_between_members_as_percent_of_their_mean_size": 43.9}}}]}